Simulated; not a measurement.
{"formula": "Ti2PtAu", "space_group": "P4/mmm", "property": "plasma frequency and Fermi velocity", "method": {"name": "r²SCAN", "program": "The DFT code and BoltzTraP2 26.3.1", "known_error": "In our tests on 28 metals, its plasma frequencies missed the measured ones by 13% in the median and were mostly too high, most of all in the magnets Fe and FeSn, at 1.7 and 2.6 times the measured."}, "notes": ["BoltzTraP2 interpolated the bands from 288 irreducible k-points. The sums over the Fermi surface are at 300 K, without spin–orbit coupling. The plasma frequency is Drude's, unscreened. All electrons are taken to have one mean free path λ, which isn't calculated. Correlations that make electrons heavier are left out.", "These are the figures of the magnetic order that is given, and can change much with that order.", "The remaining notes are on the crystal's structure and ground state.", "r²SCAN can give a metal moments that are too large, or that the real one lacks, and can choose the wrong order."], "structure": {"cell": {"a": 2.855, "c": 7.901}, "sites": [["Ti", "2g", 0, 0, 0.2406], ["Pt", "1c", 0.5, 0.5, 0], ["Au", "1d", 0.5, 0.5, 0.5]], "relaxed_in": "r²SCAN", "starting_structure": "a calculated one from the Alexandria database"}, "values": {"plasma_frequency_eV": 5.24, "rms_fermi_velocity_1e5_m_per_s": 4.9, "resistivity_times_mean_free_path_1e-16_ohm_m2": 9.13, "lowest_plasma_frequency_eV": 4.93, "highest_plasma_frequency_eV": 5.38, "resistivity_times_mean_free_path_along_best_axis_1e-16_ohm_m2": 8.7, "resistivity_times_mean_free_path_along_worst_axis_1e-16_ohm_m2": 10.1}, "ground_state": {"method": "r²SCAN", "program": "dft", "energy_above_hull_meV_per_atom": 42, "magnetic_order": "antiferromagnetic"}, "notes_on_the_results": {"notes": ["The plasma frequency is 5.38 eV in the ab plane and 4.93 along c, with a root mean square of 5.24. On their own k-mesh, these sums have 0.70 states per eV and atom at the Fermi level.", "The resistivity times λ is 8.70 × 10⁻¹⁶ Ω m² in the ab plane and 10.1 along c, with a harmonic mean of 9.13."]}, "run_times": {"this_property": ["r²SCAN single point with band energies, 3 runs (4 atoms, 3,240 k-points, spin-polarised): from 11 s (bands at 115 k-points) to 20 s (bands at 288 k-points) on 16 vCPUs (AMD EPYC), summing to 44 s.", "BoltzTraP2, band interpolation and Boltzmann transport, 2 runs (4 atoms, 8 bands): 13 s (288 irreducible k-points) and 14 s (115 irreducible k-points) on 4 vCPUs (AMD EPYC).", "Together these used 14 vCPU-minutes."]}}